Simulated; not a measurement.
{"material": "amorphous Ta₂O₅", "defect": "interstitial C", "method": "These results are calculated by density functional theory, in the hybrid HSE06 unless a key names another functional. The film is modelled by 6 periodic cells, with no surface, which were chosen from 8 for a low energy and a wide gap. First the learned potential PET-MAD-S 1.6 quenched them from the melt at about 70 K/ps, with springs to keep hot anions from pairing. r²SCAN then aged each by keeping whichever of over 100 local disturbances lowered it, and r²SCAN+rVV10 relaxed it to zero stress. Plain r²SCAN then relaxed its atoms once more. Each site is a random hollow of a cell. The film only relaxes about the defect, and isn't melted or annealed with it, so an impurity that was there during growth may be bonded otherwise. The search can move the defect by a bond or more, and to another place at each charge. Our plane-wave PAW DFT code relaxed each charge at fixed volume and spin, first in r²SCAN (500 eV) from distorted starts and from the neighbouring charges' structures, and then in HSE06 (450 eV) from the best of those, at Γ. Spin–orbit coupling and zero-point motion are left out. Charged cells have Kumagai and Oba's correction, and vertical levels that of Gake et al., both in our own code, with the film's dielectric constants from perturbation theory in r²SCAN, at Γ in one to three of its cells.", "known_error": "In our tests, mostly on vacancies, H and main-group guests in oxides and nitrides, a site's thermodynamic level in HSE06 moved by 0.05 eV in VASP at the same structures (root mean square), by 0.2 in a cell four times as large, and by 0.2 with 60% more starts, which moved a mean of six sites by 0.1. Most hardly moved, and a few by 1 eV or more. Those starts moved HSE06's vertical levels by 0.4 eV, and formation energies in both HSE06 and r²SCAN by 0.2, apart from two sites in Si₃N₄. Where we compared them, HSE06's gaps of such cells lay from about 1.5 eV under measured ones (SiO₂ and AlN) to about 1 over (Nb₂O₅), so whether a level near an edge is in a real film's gap isn't settled.", "check_against_measurements": "In HSE06, eleven vertical levels in amorphous oxides were 0.9 eV from measured absorption, photoemission and detrapping energies (root mean square), which misses our bar of 0.6, though an absorption also has the attraction that these leave out. The error in a change was 1.2 eV, against 2.1 for predicting none. HSE06's thermodynamic levels in two silicate glasses failed against redox potentials in melts: under 80% of pairs were in order, and changes were worse than predicting none. A melt compensates each charge and these cells don't, and the errors follow the defect's charge, by about 1 eV for each unit.", "definitions": "A level is the Fermi level at which two relaxed charges are equal in energy, whatever barrier lies between them. A vertical level keeps the atoms of its first charge, and has no attraction between electron and hole. Each method's edges are its own highest filled and lowest empty levels of the same cell with nothing added. They can be tail states, and they and the film's own traps can lie on the miscoordinated atoms that a fast quench leaves. U is the level at which a charge gains an electron less that at which it loses one. It is given only at sites where every carrier is on or beside the defect, and the spin on the C changes in both steps with no bond between anions made or broken, so its mean needn't be the difference of the mean levels. A carrier counts as spread if under about half of it lies in a sphere of 15 atoms' volume. So small a cell can't hold a shallow, hydrogen-like state. A state with no unpaired electron is spin-restricted. Each method has its own state of each charge, which is the lowest that it found, except that one with a spread carrier has to be 0.7 eV lower to count, and one with a carrier trapped elsewhere 0.5 eV. Charges that weren't tried can be lower, as the film itself can trap further carriers. A bond is any contact within 0.45 Å of the covalent radii's sum that no third atom bridges at over 80°. Formation energies have the Fermi level at the method's own valence edge, and exchange atoms with graphite. They leave out what the glass itself gained, where undoing the defect shows a gain. If the C held all the change, its formal valence would be the charge.", "charges_tried": ["+4", "+3", "+2", "+1", "0", "−1", "−2", "−3", "−4"], "sites": 6, "levels": [{"charges": "+4/+3", "above_valence_edge_in_hse06_ev": {"mean": 4.05, "standard_deviation": 0.28, "sites": 6}, "below_conduction_edge_in_hse06_ev": {"mean": 0.83, "standard_deviation": 0.34, "sites": 6}, "above_valence_edge_by_site_in_hse06_ev": [3.82, 4.24, 4.06, 3.64, 4.43, 4.11], "above_valence_edge_where_all_carriers_are_on_or_beside_the_defect_in_hse06_ev": {"mean": 4.14, "standard_deviation": 0.26, "sites": 4}, "above_valence_edge_in_r2scan_ev": {"mean": 3.19, "standard_deviation": 0.25, "sites": 6}, "notes_on_hse06": ["At 2 of the 6 sites a carrier lies mainly on the film's atoms beyond the defect's first neighbours at charge +3, in a trap that the film has anyway or that the defect made.", "At 1 of the 6 sites the spin changes on the atoms beside the C, and hardly on the C itself."]}, {"charges": "+3/+2", "above_valence_edge_in_hse06_ev": {"mean": 2.04, "standard_deviation": 0.39, "sites": 6}, "below_conduction_edge_in_hse06_ev": {"mean": 2.84, "standard_deviation": 0.4, "sites": 6}, "above_valence_edge_by_site_in_hse06_ev": [2.33, 2.08, 1.92, 2.01, 1.39, 2.53], "above_valence_edge_where_all_carriers_are_on_or_beside_the_defect_in_hse06_ev": {"mean": 1.93, "standard_deviation": 0.4, "sites": 4}, "above_valence_edge_in_r2scan_ev": {"mean": 1.22, "standard_deviation": 0.29, "sites": 6}, "notes_on_hse06": ["At 2 of the 6 sites a carrier lies mainly on the film's atoms beyond the defect's first neighbours at charge +3, in a trap that the film has anyway or that the defect made.", "At 1 of the 6 sites the spin changes on the atoms beside the C, and hardly on the C itself."]}, {"charges": "+2/+1", "above_valence_edge_in_hse06_ev": {"mean": 4.0, "standard_deviation": 0.33, "sites": 6}, "below_conduction_edge_in_hse06_ev": {"mean": 0.88, "standard_deviation": 0.32, "sites": 6}, "above_valence_edge_by_site_in_hse06_ev": [3.95, 4.16, 3.44, 3.97, 4.04, 4.45], "above_valence_edge_in_r2scan_ev": {"mean": 3.13, "standard_deviation": 0.31, "sites": 6}}, {"charges": "+1/0", "above_valence_edge_in_hse06_ev": {"mean": 3.69, "standard_deviation": 0.35, "sites": 6}, "below_conduction_edge_in_hse06_ev": {"mean": 1.2, "standard_deviation": 0.38, "sites": 6}, "above_valence_edge_by_site_in_hse06_ev": [3.18, 3.54, 3.97, 3.49, 4.14, 3.81], "above_valence_edge_in_r2scan_ev": {"mean": 2.93, "standard_deviation": 0.37, "sites": 6}, "notes_on_hse06": ["At 4 of the 6 sites neither charge is the lowest anywhere in the gap."]}, {"charges": "0/−1", "above_valence_edge_in_hse06_ev": {"mean": 3.87, "standard_deviation": 0.23, "sites": 6}, "below_conduction_edge_in_hse06_ev": {"mean": 1.01, "standard_deviation": 0.28, "sites": 6}, "above_valence_edge_by_site_in_hse06_ev": [3.51, 4.11, 4.14, 3.76, 3.88, 3.84], "above_valence_edge_in_r2scan_ev": {"mean": 3.0, "standard_deviation": 0.21, "sites": 6}, "notes_on_hse06": ["At 4 of the 6 sites neither charge is the lowest anywhere in the gap."]}, {"charges": "−1/−2", "above_valence_edge_in_hse06_ev": {"mean": 3.72, "standard_deviation": 0.3, "sites": 6}, "below_conduction_edge_in_hse06_ev": {"mean": 1.16, "standard_deviation": 0.22, "sites": 6}, "above_valence_edge_by_site_in_hse06_ev": [3.67, 3.76, 3.55, 4.29, 3.56, 3.5], "above_valence_edge_in_r2scan_ev": {"mean": 3.0, "standard_deviation": 0.26, "sites": 6}, "notes_on_hse06": ["At 1 of the 6 sites neither charge is the lowest anywhere in the gap."]}, {"charges": "−2/−3", "above_valence_edge_in_hse06_ev": {"mean": 4.38, "standard_deviation": 0.41, "sites": 6}, "below_conduction_edge_in_hse06_ev": {"mean": 0.5, "standard_deviation": 0.44, "sites": 6}, "above_valence_edge_by_site_in_hse06_ev": [4.64, 3.67, 4.7, 4.13, 4.73, 4.41], "above_valence_edge_in_r2scan_ev": {"mean": 3.41, "standard_deviation": 0.47, "sites": 6}, "notes_on_hse06": ["At 2 of the 6 sites the spin changes on the atoms beside the C, and hardly on the C itself.", "At 2 of the 6 sites neither charge is the lowest anywhere in the gap."]}, {"charges": "−3/−4", "above_valence_edge_in_hse06_ev": {"mean": 3.53, "standard_deviation": 0.55, "sites": 6}, "below_conduction_edge_in_hse06_ev": {"mean": 1.35, "standard_deviation": 0.58, "sites": 6}, "above_valence_edge_by_site_in_hse06_ev": [4.48, 2.95, 3.54, 3.16, 3.29, 3.77], "above_valence_edge_in_r2scan_ev": {"mean": 2.73, "standard_deviation": 0.52, "sites": 6}, "notes_on_hse06": ["At 2 of the 6 sites the spin changes on the atoms beside the C, and hardly on the C itself."]}, {"charges": "+4/+2", "above_valence_edge_in_hse06_ev": {"mean": 3.05, "standard_deviation": 0.18, "sites": 6}, "below_conduction_edge_in_hse06_ev": {"mean": 1.84, "standard_deviation": 0.23, "sites": 6}, "above_valence_edge_by_site_in_hse06_ev": [3.08, 3.16, 2.99, 2.83, 2.91, 3.32], "above_valence_edge_in_r2scan_ev": {"mean": 2.2, "standard_deviation": 0.17, "sites": 6}}, {"charges": "+2/0", "above_valence_edge_in_hse06_ev": {"mean": 3.84, "standard_deviation": 0.22, "sites": 6}, "below_conduction_edge_in_hse06_ev": {"mean": 1.04, "standard_deviation": 0.24, "sites": 6}, "above_valence_edge_by_site_in_hse06_ev": [3.56, 3.85, 3.7, 3.73, 4.09, 4.13], "above_valence_edge_in_r2scan_ev": {"mean": 3.03, "standard_deviation": 0.24, "sites": 6}}, {"charges": "+1/−1", "above_valence_edge_in_hse06_ev": {"mean": 3.78, "standard_deviation": 0.26, "sites": 6}, "below_conduction_edge_in_hse06_ev": {"mean": 1.11, "standard_deviation": 0.3, "sites": 6}, "above_valence_edge_by_site_in_hse06_ev": [3.34, 3.82, 4.05, 3.62, 4.01, 3.82], "above_valence_edge_in_r2scan_ev": {"mean": 2.96, "standard_deviation": 0.26, "sites": 6}, "notes_on_hse06": ["At 3 of the 6 sites neither charge is the lowest anywhere in the gap."]}, {"charges": "0/−2", "above_valence_edge_in_hse06_ev": {"mean": 3.8, "standard_deviation": 0.17, "sites": 6}, "below_conduction_edge_in_hse06_ev": {"mean": 1.09, "standard_deviation": 0.15, "sites": 6}, "above_valence_edge_by_site_in_hse06_ev": [3.59, 3.94, 3.85, 4.03, 3.72, 3.67], "above_valence_edge_in_r2scan_ev": {"mean": 3.0, "standard_deviation": 0.18, "sites": 6}, "notes_on_hse06": ["At 1 of the 6 sites neither charge is the lowest anywhere in the gap."]}, {"charges": "−1/−3", "above_valence_edge_in_hse06_ev": {"mean": 4.05, "standard_deviation": 0.19, "sites": 6}, "below_conduction_edge_in_hse06_ev": {"mean": 0.83, "standard_deviation": 0.17, "sites": 6}, "above_valence_edge_by_site_in_hse06_ev": [4.16, 3.72, 4.12, 4.21, 4.15, 3.95], "above_valence_edge_in_r2scan_ev": {"mean": 3.2, "standard_deviation": 0.21, "sites": 6}, "notes_on_hse06": ["At 4 of the 6 sites neither charge is the lowest anywhere in the gap."]}, {"charges": "−2/−4", "above_valence_edge_in_hse06_ev": {"mean": 3.96, "standard_deviation": 0.43, "sites": 6}, "below_conduction_edge_in_hse06_ev": {"mean": 0.93, "standard_deviation": 0.47, "sites": 6}, "above_valence_edge_by_site_in_hse06_ev": [4.56, 3.31, 4.12, 3.65, 4.01, 4.09], "above_valence_edge_in_r2scan_ev": {"mean": 3.07, "standard_deviation": 0.44, "sites": 6}}, {"charges": "+2/−1", "above_valence_edge_in_hse06_ev": {"mean": 3.85, "standard_deviation": 0.19, "sites": 6}, "below_conduction_edge_in_hse06_ev": {"mean": 1.03, "standard_deviation": 0.22, "sites": 6}, "above_valence_edge_by_site_in_hse06_ev": [3.55, 3.94, 3.85, 3.74, 4.02, 4.03], "above_valence_edge_in_r2scan_ev": {"mean": 3.02, "standard_deviation": 0.19, "sites": 6}}, {"charges": "+1/−2", "above_valence_edge_in_hse06_ev": {"mean": 3.76, "standard_deviation": 0.16, "sites": 6}, "below_conduction_edge_in_hse06_ev": {"mean": 1.12, "standard_deviation": 0.17, "sites": 6}, "above_valence_edge_by_site_in_hse06_ev": [3.45, 3.8, 3.89, 3.85, 3.86, 3.71], "above_valence_edge_in_r2scan_ev": {"mean": 2.97, "standard_deviation": 0.17, "sites": 6}, "notes_on_hse06": ["At 2 of the 6 sites neither charge is the lowest anywhere in the gap."]}, {"charges": "−1/−4", "above_valence_edge_in_hse06_ev": {"mean": 3.88, "standard_deviation": 0.26, "sites": 6}, "below_conduction_edge_in_hse06_ev": {"mean": 1.01, "standard_deviation": 0.27, "sites": 6}, "above_valence_edge_by_site_in_hse06_ev": [4.26, 3.46, 3.93, 3.86, 3.86, 3.89], "above_valence_edge_in_r2scan_ev": {"mean": 3.05, "standard_deviation": 0.26, "sites": 6}}, {"charges": "+2/−2", "above_valence_edge_in_hse06_ev": {"mean": 3.82, "standard_deviation": 0.13, "sites": 6}, "below_conduction_edge_in_hse06_ev": {"mean": 1.06, "standard_deviation": 0.13, "sites": 6}, "above_valence_edge_by_site_in_hse06_ev": [3.58, 3.89, 3.77, 3.88, 3.9, 3.9], "above_valence_edge_in_r2scan_ev": {"mean": 3.01, "standard_deviation": 0.14, "sites": 6}}, {"charges": "+2/−4", "above_valence_edge_in_hse06_ev": {"mean": 3.87, "standard_deviation": 0.1, "sites": 6}, "below_conduction_edge_in_hse06_ev": {"mean": 1.02, "standard_deviation": 0.14, "sites": 6}, "above_valence_edge_by_site_in_hse06_ev": [3.9, 3.7, 3.89, 3.8, 3.94, 3.96], "above_valence_edge_in_r2scan_ev": {"mean": 3.03, "standard_deviation": 0.1, "sites": 6}}], "vertical_levels": [{"from_charge": "+3", "to_charge": "+4", "above_valence_edge_in_hse06_ev": {"mean": 0.98, "standard_deviation": 1.51, "sites": 4}, "below_conduction_edge_in_hse06_ev": {"mean": 3.87, "standard_deviation": 1.51, "sites": 4}, "above_valence_edge_by_site_in_hse06_ev": [2.69, 1.75, 0.03, null, -0.56, null], "notes_on_hse06": ["At 2 of the 6 sites there is no value, as a carrier lay away from the defect, the orbital nearest the gap wasn't the defect's, the changed state wasn't found on it, or a calculation failed. The mean leaves such sites out.", "At 1 of the 6 sites it lies within the valence band."]}, {"from_charge": "+3", "to_charge": "+2", "above_valence_edge_in_hse06_ev": {"mean": 3.87, "standard_deviation": 0.98, "sites": 2}, "below_conduction_edge_in_hse06_ev": {"mean": 0.98, "standard_deviation": 1.05, "sites": 2}, "above_valence_edge_by_site_in_hse06_ev": [null, null, 4.56, null, 3.17, null], "notes_on_hse06": ["At 4 of the 6 sites there is no value, as a carrier lay away from the defect, the orbital nearest the gap wasn't the defect's, the changed state wasn't found on it, or a calculation failed. The mean leaves such sites out."]}, {"from_charge": "+2", "to_charge": "+3", "above_valence_edge_in_hse06_ev": {"mean": -0.14, "standard_deviation": 0.24, "sites": 4}, "below_conduction_edge_in_hse06_ev": {"mean": 4.98, "standard_deviation": 0.26, "sites": 4}, "above_valence_edge_by_site_in_hse06_ev": [-0.4, -0.25, 0.15, null, -0.04, null], "notes_on_hse06": ["At 3 of the 6 sites it lies within the valence band.", "At 2 of the 6 sites there is no value, as a carrier lay away from the defect, the orbital nearest the gap wasn't the defect's, the changed state wasn't found on it, or a calculation failed. The mean leaves such sites out."]}, {"from_charge": "+1", "to_charge": "+2", "above_valence_edge_in_hse06_ev": {"mean": 2.62, "standard_deviation": 0.42, "sites": 6}, "below_conduction_edge_in_hse06_ev": {"mean": 2.26, "standard_deviation": 0.4, "sites": 6}, "above_valence_edge_by_site_in_hse06_ev": [2.71, 3.16, 1.87, 2.71, 2.65, 2.63]}, {"from_charge": "+1", "to_charge": "0", "above_valence_edge_in_hse06_ev": {"mean": 4.8, "sites": 1}, "below_conduction_edge_in_hse06_ev": {"mean": -0.01, "sites": 1}, "above_valence_edge_by_site_in_hse06_ev": [null, null, 4.8, null, null, null], "notes_on_hse06": ["At 5 of the 6 sites there is no value, as a carrier lay away from the defect, the orbital nearest the gap wasn't the defect's, the changed state wasn't found on it, or a calculation failed. The mean leaves such sites out.", "At 1 of the 6 sites it lies within the conduction band."]}, {"from_charge": "0", "to_charge": "+1", "above_valence_edge_in_hse06_ev": {"mean": 2.13, "standard_deviation": 0.67, "sites": 6}, "below_conduction_edge_in_hse06_ev": {"mean": 2.75, "standard_deviation": 0.7, "sites": 6}, "above_valence_edge_by_site_in_hse06_ev": [1.19, 1.61, 2.97, 1.92, 2.61, 2.5]}, {"from_charge": "0", "to_charge": "−1", "above_valence_edge_in_hse06_ev": {"mean": 4.84, "standard_deviation": 0.24, "sites": 2}, "below_conduction_edge_in_hse06_ev": {"mean": 0.01, "standard_deviation": 0.25, "sites": 2}, "above_valence_edge_by_site_in_hse06_ev": [4.67, 5.01, null, null, null, null], "notes_on_hse06": ["At 1 of the 6 sites it lies within the conduction band.", "At 4 of the 6 sites there is no value, as a carrier lay away from the defect, the orbital nearest the gap wasn't the defect's, the changed state wasn't found on it, or a calculation failed. The mean leaves such sites out."]}, {"from_charge": "−1", "to_charge": "0", "above_valence_edge_in_hse06_ev": {"mean": 2.49, "standard_deviation": 0.55, "sites": 6}, "below_conduction_edge_in_hse06_ev": {"mean": 2.39, "standard_deviation": 0.58, "sites": 6}, "above_valence_edge_by_site_in_hse06_ev": [2.19, 2.62, 3.27, 2.49, 2.73, 1.64]}, {"from_charge": "−1", "to_charge": "−2", "above_valence_edge_in_hse06_ev": {"mean": 4.81, "standard_deviation": 0.25, "sites": 5}, "below_conduction_edge_in_hse06_ev": {"mean": 0.1, "standard_deviation": 0.19, "sites": 5}, "above_valence_edge_by_site_in_hse06_ev": [4.78, 4.82, null, 5.17, 4.79, 4.48], "notes_on_hse06": ["At 1 of the 6 sites there is no value, as a carrier lay away from the defect, the orbital nearest the gap wasn't the defect's, the changed state wasn't found on it, or a calculation failed. The mean leaves such sites out.", "At 1 of the 6 sites it lies within the conduction band."]}, {"from_charge": "−2", "to_charge": "−1", "above_valence_edge_in_hse06_ev": {"mean": 2.49, "standard_deviation": 0.47, "sites": 6}, "below_conduction_edge_in_hse06_ev": {"mean": 2.39, "standard_deviation": 0.41, "sites": 6}, "above_valence_edge_by_site_in_hse06_ev": [2.61, 2.36, 2.25, 3.33, 1.92, 2.48]}, {"from_charge": "−3", "to_charge": "−2", "above_valence_edge_in_hse06_ev": {"mean": 2.39, "standard_deviation": 1.16, "sites": 6}, "below_conduction_edge_in_hse06_ev": {"mean": 2.5, "standard_deviation": 1.21, "sites": 6}, "above_valence_edge_by_site_in_hse06_ev": [3.83, 1.24, 3.85, 1.54, 1.7, 2.18]}, {"from_charge": "−3", "to_charge": "−4", "above_valence_edge_in_hse06_ev": {"mean": 4.31, "standard_deviation": 0.32, "sites": 4}, "below_conduction_edge_in_hse06_ev": {"mean": 0.6, "standard_deviation": 0.33, "sites": 4}, "above_valence_edge_by_site_in_hse06_ev": [null, 3.91, null, 4.28, 4.34, 4.7], "notes_on_hse06": ["At 2 of the 6 sites there is no value, as a carrier lay away from the defect, the orbital nearest the gap wasn't the defect's, the changed state wasn't found on it, or a calculation failed. The mean leaves such sites out."]}, {"from_charge": "−4", "to_charge": "−3", "above_valence_edge_in_hse06_ev": {"mean": 2.33, "standard_deviation": 0.42, "sites": 6}, "below_conduction_edge_in_hse06_ev": {"mean": 2.55, "standard_deviation": 0.43, "sites": 6}, "above_valence_edge_by_site_in_hse06_ev": [2.89, 2.03, 1.87, 2.11, 2.3, 2.78]}], "u_by_charge_in_hse06_ev": {"+3": {"mean": -2.45, "standard_deviation": 0.51, "sites": 3}, "+2": {"mean": 2.08, "standard_deviation": 0.56, "sites": 3}, "+1": {"mean": -0.32, "standard_deviation": 0.51, "sites": 6}, "0": {"mean": 0.19, "standard_deviation": 0.28, "sites": 6}, "−1": {"mean": -0.15, "standard_deviation": 0.42, "sites": 6}, "−2": {"mean": 0.46, "standard_deviation": 0.68, "sites": 4}, "−3": {"mean": -0.95, "standard_deviation": 0.36, "sites": 4}}, "states_in_hse06": [{"charge": "+4", "sites_where_it_is_the_lowest_of_the_charges_tried_somewhere_in_the_gap": 6, "sites_by_unpaired_electrons": {"0": 6}, "bonds_of_the_added_C": {"O": {"mean_number": 3.0, "mean_length_angstrom": 1.28}}, "formation_energy_in_r2scan_ev": {"mean": -6.55, "standard_deviation": 0.7, "sites": 6}}, {"charge": "+3", "sites_by_where_its_carriers_lie": {"on or beside the defect": 4, "some trapped elsewhere in the film": 2}, "sites_where_it_is_the_lowest_of_the_charges_tried_somewhere_in_the_gap": 0, "sites_by_unpaired_electrons": {"1": 6}, "sites_by_element_with_most_spin": {"Ta": 3, "C": 3}, "the_guests_spin_and_bonds_are_of": "the 4 of these sites with no carrier elsewhere", "spin_on_the_added_C_where_the_state_has_unpaired_electrons": {"mean": 0.45, "standard_deviation": 0.3, "sites": 4}, "bonds_of_the_added_C": {"O": {"mean_number": 2.5, "mean_length_angstrom": 1.28}, "Ta": {"mean_number": 0.2, "mean_length_angstrom": 2.62}}, "formation_energy_in_r2scan_ev": {"mean": -3.36, "standard_deviation": 0.59, "sites": 6}}, {"charge": "+2", "sites_by_where_its_carriers_lie": {"on or beside the defect": 6}, "sites_where_it_is_the_lowest_of_the_charges_tried_somewhere_in_the_gap": 6, "sites_by_unpaired_electrons": {"0": 6}, "bonds_of_the_added_C": {"O": {"mean_number": 1.7, "mean_length_angstrom": 1.25}, "Ta": {"mean_number": 1.0, "mean_length_angstrom": 2.39}}, "formation_energy_in_r2scan_ev": {"mean": -2.14, "standard_deviation": 0.55, "sites": 6}}, {"charge": "+1", "sites_by_where_its_carriers_lie": {"on or beside the defect": 6}, "sites_where_it_is_the_lowest_of_the_charges_tried_somewhere_in_the_gap": 1, "sites_by_unpaired_electrons": {"1": 6}, "sites_by_element_with_most_spin": {"C": 4, "Ta": 2}, "spin_on_the_added_C_where_the_state_has_unpaired_electrons": {"mean": 0.33, "standard_deviation": 0.08, "sites": 6}, "bonds_of_the_added_C": {"O": {"mean_number": 1.3, "mean_length_angstrom": 1.22}, "Ta": {"mean_number": 1.2, "mean_length_angstrom": 2.22}}, "formation_energy_in_r2scan_ev": {"mean": 0.99, "standard_deviation": 0.46, "sites": 6}}, {"charge": "0", "sites_by_where_its_carriers_lie": {"on or beside the defect": 6}, "sites_where_it_is_the_lowest_of_the_charges_tried_somewhere_in_the_gap": 1, "sites_by_unpaired_electrons": {"0": 6}, "bonds_of_the_added_C": {"Ta": {"mean_number": 1.8, "mean_length_angstrom": 2.19}, "O": {"mean_number": 1.2, "mean_length_angstrom": 1.27}}, "formation_energy_in_r2scan_ev": {"mean": 3.92, "standard_deviation": 0.18, "sites": 6}}, {"charge": "−1", "sites_by_where_its_carriers_lie": {"on or beside the defect": 6}, "sites_where_it_is_the_lowest_of_the_charges_tried_somewhere_in_the_gap": 2, "sites_by_unpaired_electrons": {"1": 6}, "sites_by_element_with_most_spin": {"C": 6}, "spin_on_the_added_C_where_the_state_has_unpaired_electrons": {"mean": 0.42, "standard_deviation": 0.05, "sites": 6}, "bonds_of_the_added_C": {"Ta": {"mean_number": 2.0, "mean_length_angstrom": 2.11}, "O": {"mean_number": 1.0, "mean_length_angstrom": 1.27}}, "formation_energy_in_r2scan_ev": {"mean": 6.92, "standard_deviation": 0.26, "sites": 6}}, {"charge": "−2", "sites_by_where_its_carriers_lie": {"on or beside the defect": 6}, "sites_where_it_is_the_lowest_of_the_charges_tried_somewhere_in_the_gap": 4, "sites_by_unpaired_electrons": {"0": 6}, "bonds_of_the_added_C": {"Ta": {"mean_number": 2.7, "mean_length_angstrom": 2.13}, "O": {"mean_number": 1.0, "mean_length_angstrom": 1.39}}, "formation_energy_in_r2scan_ev": {"mean": 9.92, "standard_deviation": 0.32, "sites": 6}}, {"charge": "−3", "sites_by_where_its_carriers_lie": {"on or beside the defect": 6}, "sites_where_it_is_the_lowest_of_the_charges_tried_somewhere_in_the_gap": 0, "sites_by_unpaired_electrons": {"1": 6}, "sites_by_element_with_most_spin": {"C": 4, "Ta": 2}, "spin_on_the_added_C_where_the_state_has_unpaired_electrons": {"mean": 0.47, "standard_deviation": 0.32, "sites": 6}, "bonds_of_the_added_C": {"Ta": {"mean_number": 2.8, "mean_length_angstrom": 2.12}, "O": {"mean_number": 0.3, "mean_length_angstrom": 1.41}}, "formation_energy_in_r2scan_ev": {"mean": 13.32, "standard_deviation": 0.35, "sites": 6}}, {"charge": "−4", "sites_by_where_its_carriers_lie": {"on or beside the defect": 6}, "sites_where_it_is_the_lowest_of_the_charges_tried_somewhere_in_the_gap": 6, "sites_by_unpaired_electrons": {"0": 6}, "bonds_of_the_added_C": {"Ta": {"mean_number": 3.2, "mean_length_angstrom": 2.06}}, "formation_energy_in_r2scan_ev": {"mean": 16.06, "standard_deviation": 0.67, "sites": 6}}], "film": {"cells": 6, "atoms_in_a_cell": {"O": 75, "Ta": 30}, "atoms_of_all_its_cells_by_number_of_bonds_in_r2scan": {"O": {"2": 305, "3": 144, "4": 1}, "Ta": {"4": 2, "5": 50, "6": 109, "7": 18, "8": 1}}, "density_in_r2scan_rvv10_g_per_cm3": 7.66, "static_dielectric_constant_in_r2scan": 22.49, "electronic_dielectric_constant_in_r2scan": 4.44, "gap_in_hse06_ev": 4.88, "gap_in_r2scan_ev": 3.78, "cells_found_to_trap_one_hole_stably_with_nothing_added_in_hse06": "6 of 6", "level_of_that_hole_above_valence_edge_in_hse06_ev": {"mean": 1.01, "standard_deviation": 0.08, "sites": 6}, "cells_found_to_trap_one_electron_stably_with_nothing_added_in_hse06": "6 of 6", "level_of_that_electron_above_valence_edge_in_hse06_ev": {"mean": 4.6, "standard_deviation": 0.14, "sites": 6}}, "run_times": ["a batch of r²SCAN relaxations in our DFT code, 411 runs (105 to 106 atoms): 13 to 1,855 s each on 16 vCPUs (AMD EPYC, Intel Xeon).", "a batch of HSE06 relaxations in our DFT code, 76 runs (105 to 106 atoms): 38 to 718 s each on 16 vCPUs (AMD EPYC, Intel Xeon).", "a batch of HSE06 single points in our DFT code, 6 runs (106 atoms): 493 to 829 s each on 16 vCPUs (AMD EPYC)."]}